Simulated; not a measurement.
{"formula": "ZrTiO4", "space_group": "P2_1/c", "property": "relaxed structure and formation energy", "method": {"name": "r²SCAN", "program": "dft", "known_error": "On oxides and halides in our tests, it missed measured formation enthalpies by 0.07 eV per atom and volumes by 1% on average. Its competing phases and elements may have used any of our builds. Put on one zero, their energies agreed within 0.13 meV per atom in nine of ten, but about one magnetic run in fifty ended in another state."}, "notes": ["A learned potential took the relaxation's first steps, and DFT finished it. No distortion of lower symmetry was looked for, except any that an order of spins or orbitals brings, so the crystal may be unstable against one.", "The hull is built from a list of measured and predicted phases of these elements, in the same method. Most of those were relaxed by a learned potential and then loosely by DFT, which in a few left the potential's cell as it was.", "In our tests the cohesive energies of 22 transition metals missed by 0.4 eV per atom on average, and a compound carries its elements' errors in proportion.", "A label such as O1 counts that element's sites, in the structure's order.", "The formation energy is relative to ω-Zr (lower in r²SCAN than its usual form), ω-Ti (lower in r²SCAN than its usual form) and O₂ molecules.", "The gap in r²SCAN is typically 20 to 30% too narrow, by our tests."], "structure": {"cell": {"a": 5.624, "b": 4.756, "c": 5.64, "beta": 112.87}, "sites": [["Zr", "2a", 0, 0, 0], ["Ti", "2d", 0.5, 0, 0.5], ["O", "4e", 0.164, 0.1785, 0.365], ["O", "4e", 0.3621, 0.7042, 0.6685]], "relaxed_in": "r²SCAN", "before_relaxation": {"source": "a calculated one from the Alexandria database", "space_group": "P2_1/c", "cell": {"a": 5.688, "b": 4.817, "c": 5.702, "beta": 113.17}, "sites": [["Zr", "2a", 0, 0, 0], ["Ti", "2d", 0.5, 0, 0.5], ["O", "4e", 0.1647, 0.1786, 0.3657], ["O", "4e", 0.3626, 0.7038, 0.6692]]}}, "values": {"formation_energy_eV_per_atom": -3.474, "energy_above_hull_meV_per_atom": 60, "cohesive_energy_eV_per_atom": 7.1, "band_gap_eV": 2.55, "gap_is_direct": true, "least_direct_gap_eV": 2.55, "density_g_per_cm3": 4.85, "volume_Å3_per_atom": 11.58, "magnetic_order": "none", "dimensions_of_bonding": 3, "is_polar": false, "nearest_neighbours_Å": {"Ti–O": 1.94, "Zr–O": 2.08}, "neighbours": {"Zr": "6 O (4 at 2.08 and 2 at 2.12 Å) [ZrO₆ octahedron, angles 76 to 104°]", "Ti": "6 O (2 at 1.94, 2 at 1.98 and 2 at 2.01 Å) [TiO₆ octahedron, angles 83 to 97°]", "O1": "1 Ti at 1.94 Å and 2 Zr at 2.08 Å", "O2": "2 Ti at 1.98 and 2.01 Å and 1 Zr at 2.12 Å"}, "shortest_distances_of_other_pairs_Å": {"Zr–Ti": 3.11, "Zr–Zr": 3.69, "Ti–Ti": 3.69}, "lowest_mixture_of_other_formulas": [{"formula": "TiO2", "space_group": "I4_1/amd", "share_of_atoms": 0.5, "formation_energy_eV_per_atom": -3.326, "structure_is_from": "the Materials Project"}, {"formula": "ZrO2", "space_group": "P2_1/c", "share_of_atoms": 0.5, "formation_energy_eV_per_atom": -3.742, "structure_is_from": "the Materials Project"}], "energy_above_that_mixture_meV_per_atom": 60}, "measured": ["Measured on ZrTiO4 (alloy, Pbcn): band gap 3.65 eV (diffuse reflectance at room temperature).", "Measured on ZrTiO4 (orthorhombic, Pbcn): density 5.15 g/cm³ (theoretical density from unit cell).", "Measured on ZrTiO4 (alloy, Pbcn): formation enthalpy -2024 kJ/mol (298 K, oxide-melt solution calorimetry).", "Measured on ZrTiO4 (Pbcn): formation enthalpy -2024.1 kJ/mol, or -3.4964 eV/atom (298 K).", "Measured on ZrTiO4 (Pbcn): formation enthalpy -2024.1 kJ/mol (298 K)."], "notes_on_the_results": {"notes": ["Through its 6 O, Zr shares edges with 2 Ti, and corners with 4 Zr (Zr–O–Zr 125°) and 4 Ti. Through its 6 O, Ti shares edges with 2 Zr, and corners with 4 Zr and 4 Ti (Ti–O–Ti 135°).", "Another structure of this formula, one from Alexandria in space group P2/c, lies 55 meV per atom below the crystal. That structure has a formation energy of −3.529 eV per atom and 10.6 Å³ per atom, and is listed with 12 atoms in its primitive cell. On its own mesh of k-points, that structure's gap is 3.5 eV in r²SCAN.", "The TiO₂ in the mixture lies 14 meV per atom below its usual form, which is in space group P4_2/mnm (COD 9001681).", "No moments survive from a start with parallel spins.", "The band gap is direct, at Γ."]}, "run_times": {"relaxation_and_ground_state": ["The learned potential PET-MAD, first guess at the structure, which DFT may not use (12 atoms): 13 s on 4 vCPUs (AMD EPYC).", "r²SCAN single point, 2 runs (12 atoms): 11 s (64 k-points, spin-polarised) and 16 s (256 k-points) on 4 vCPUs (AMD EPYC).", "r²SCAN relaxation (12 atoms, 64 k-points, 5 steps): 13 s on 4 vCPUs (AMD EPYC).", "r²SCAN single point with band energies (12 atoms, 64 k-points, bands at 136 k-points): 6 s on 16 vCPUs (AMD EPYC).", "r²SCAN single point with band energies (12 atoms, 64 k-points, bands at 15 k-points): 8 s on 4 vCPUs (AMD EPYC).", "Together these used 5.7 vCPU-minutes."]}}